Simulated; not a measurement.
{"formula": "CaTi(SO4)3", "space_group": "R3c", "property": "orbital make-up of the electronic states", "method": {"name": "r²SCAN, with Löwdin's projections of the states", "program": "our DFT code", "known_error": "In our tests on 61 crystals, our DFT code and VASP agreed within 0.05 eV on a centre and 1 point on a share nine times in ten, but another choice of orbitals often changes a share by 10 to 60% of itself, and typically moves a centre by 0.1 eV, or by 0.3 for an early metal's d and 0.7 for a metal's p."}, "notes": ["Our DFT code projects the states on free atoms' orbitals, made orthogonal by Löwdin's method, and our own script averages over energy, so counts and shares are approximate.", "A shell's centre is the mean energy of the middle 80% of its filled states, over all its element's atoms, and its marks are the means around their 10% and 90% points. Its count includes its share of the bonds, so a formally empty shell has one too.", "What a shell has below the lowest energy that is counted, as in the 2s bands of N, O and F, is left out, so its count can be short.", "Energies are from the valence-band top, and states are counted down to −12 eV. A shell may have gaps between its marks, so its centre is a mean and needn't be a level. Weight in a distant band can pull a mark far out, and the centre too.", "The shares of the highest filled and the lowest empty state are means over any states that are degenerate with them. Those within 0.3 eV can differ, since a flatter band nearby can outweigh that state.", "The rest of the states lies in shells that aren't named, such as most elements' outer s, or in no orbital, as between the atoms. Most metals' empty p shells aren't projected on, so their neighbours' counts and shares take in part of that weight.", "The empty d shell of Ca is projected on for the shares, and not for the counts.", "The d shell of Ca is wide enough to take in part of the neighbours' states, so its weight in the filled states can be too high.", "The remaining notes are on the crystal's structure and ground state.", "The gap in r²SCAN is typically 20 to 30% too narrow, by our tests."], "values": {"filled_shells": {"Ti 3d": {"electrons_per_atom": 1.9, "centre_eV": -4.04, "lower_mark_eV": -8.6, "upper_mark_eV": -0.9}, "S 3p": {"electrons_per_atom": 1.2, "centre_eV": -6.1, "lower_mark_eV": -7.3, "upper_mark_eV": -3.1}, "O 2p": {"electrons_per_atom": 4.9, "centre_eV": -2.88, "lower_mark_eV": -7.0, "upper_mark_eV": -0.3}}, "shares_within_0.3_eV_of_the_valence_band_top_percent": {"O 2p": 98, "the rest": 1}, "shares_within_0.3_eV_of_the_conduction_band_bottom_percent": {"Ti 3d": 80, "O 2p": 15, "S 3p": 1, "the rest": 3}, "shares_of_the_highest_filled_state_percent": {"O 2p": 98, "the rest": 1}, "shares_of_the_lowest_empty_state_percent": {"Ti 3d": 81, "O 2p": 13, "S 3p": 1, "the rest": 4}}, "structure": {"cell": {"a": 8.645, "c": 23.01}, "sites": [["Ca", "6a", 0, 0, -0.0001], ["Ti", "6a", 0, 0, 0.2135], ["S", "18b", 0.0842, 0.3671, 0.282], ["O", "18b", 0.0292, 0.207, 0.5674], ["O", "18b", 0.0299, 0.2696, 0.9712], ["O", "18b", 0.1026, 0.21, 0.2629], ["O", "18b", 0.2201, 0.4518, 0.3302]], "relaxed_in": "r²SCAN", "starting_structure": "a calculated one from the Materials Project"}, "ground_state": {"method": "r²SCAN", "program": "our DFT code", "energy_above_hull_meV_per_atom": 0, "magnetic_order": "none"}, "run_times": {"this_property": ["Our DFT code, r²SCAN single point with density of states, 2 runs (34 atoms, 4×4×4 k-mesh, 8×8×8 k-mesh for the density of states): 57 to 71 s each on 16 vCPUs (AMD EPYC).", "Of these, the runs added for the analysis of the shells (methods run: r²SCAN) used 19 vCPU-minutes.", "Of these, the runs added for the analysis of the band edges (methods run: r²SCAN) used 15 vCPU-minutes.", "A calculation may also rest on runs that weren't added for it."]}}